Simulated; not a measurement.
{"title": "SF₄ breaking its S–F bond, on bare β-Ga₂O₃(010)", "sort": "an etchant's dissociation", "process": "chemical etching, by neutral molecules or atoms in a vacuum, with no ions, light or solvent", "equation": "the surface + SF₄(g) → F (on 2 Ga) + SF₃ (on 1 O)", "notation": "A star marks an atom that is bound to the rest of the solid, a dot a dangling bond, and (g) one molecule or atom in the gas.", "surface": "bare β-Ga₂O₃(010).", "molecules": ["SF₄, sulfur tetrafluoride"], "series": [{"series": "A molecule breaks one of its bonds on a bare surface (the surface: bare β-Ga₂O₃(010))", "what_changes": "the etchant", "here": "SF₄"}, {"series": "A molecule breaks one of its bonds on a bare surface (the etchant: SF₄)", "what_changes": "the surface and its site", "here": "bare β-Ga₂O₃(010)"}], "method": {"slab": "The slab was cut from the bulk crystal, with 6 planes, of which the lowest 2 are held. Its back is bare and relaxed. For this record DFT relaxed all but the 40 held atoms of the slab's 120 (Ga₄₈O₇₂), in a periodic cell of 11.59 by 12.21 Å at 104° (1.37 nm²) that is 25 Å high. The cell's sides and the held atoms' places were set beforehand, with our DFT code, another plane-wave PAW code.", "dft": "Plane-wave PAW DFT in VASP 6.6.1, with a cutoff of 500 eV, the Γ point alone, Gaussian smearing of 0.01 eV and a dipole correction. Each gas is one molecule in a box, at the same cutoff. The PAW datasets are VASP's F_GW_new, Ga_d, O_GW_new and S_h, whose projectors are applied in real space on slabs. Structures were converged on r²SCAN+rVV10's own forces, to 0.03 eV/Å unless a doubt says otherwise, by our optimiser, in which a learned potential only chooses the next point. Each energy is then a single point from a fresh start, with its total moment held at a whole number. Where a closed shell on a slab had orbitals that polarise easily, or a narrow gap, a start with opposed moments was tried too, and a triplet if that won, if the gap was narrow or, in r²SCAN+rVV10, if one atom had filled and empty levels close together. A molecule with a small gap was tried at other total moments. Other methods began from r²SCAN+rVV10's moments, and on a slab kept an open shell's total. The lowest state is given, and that search can miss a lower one. The values in HSE06-D3(BJ), rev-vdW-DF2 and RPBE are such single points on r²SCAN+rVV10's structures, and not those methods' own minima or saddles. RPBE has no dispersion term, so can put a state that dispersion binds, as it does a large adsorbed molecule, far too high. Short launches in RPBE start each run, seed its spins, and print the charges of r²SCAN+rVV10's orbitals, which they then hold still. Their energies and forces, of which VASP can warn, aren't used. HSE06's exact exchange is on VASP's coarser grid (PRECFOCK = Fast), which by an estimate puts about 1% of such cases off by 0.02 to 0.05 eV, or over 10% of a small value.", "search": "Paths were searched with the potential PET-MAD (PET-MAD-S 1.6, learned from r²SCAN without spin), with D3(BJ) added. From 16 choices of reacting atoms it relaxed 112 poses with the bonds half made, tried to climb from 19 of them to saddles, and drove the bonds from 10 other starts, and found 8 paths, repeats included. One of the lowest paths was then tried in DFT. A lower path, or another reaction altogether, may exist. Any barrier between the gas and the path's start wasn't searched for in DFT. Beside those counts, a second search from 40 new starts, with another learned potential, offered DFT two further paths. The lowest product was sought from poses of the whole gas, and then by 186 relaxations in another learned potential, with the fragments set down at random sites or as in like cases' products. DFT relaxed 5 of the forms that those searches gave. The times that are listed leave out those searches' runs on the potentials.", "zero_point_terms": "They are harmonic, from the vibrations of 12 atoms at and around the reacting bonds, with all the others held. DFT's are from central differences of 0.03 Å, which soften the turning of an X–H, so that a free H₂'s or HF's reads up to about 200i cm⁻¹. "}, "known_errors": ["This sort of step hasn't been checked against measurements. Where 17 saddles from the same search were set against experiments, mostly for small molecules on silicon and metals, r²SCAN+rVV10's energy from the gas was off by 0.38 eV on average (70% of their mean size), and too low in 16. These checks, and any counts of repeated searches, are from calculations in our DFT code, another code. The quickest 26 of 28 steps that were searched afresh in both codes had the same sort of outcome, though in one a search found only a part of the path. Their r²SCAN+rVV10 barriers and other energies differed by a mean 0.018 eV (under 2%), and by at most 0.05 eV but for two reaction energies (0.13 and 0.28 eV), whose searches probably found different products. The other 2 weren't compared.", "In a random 44 steps with a whole barrier, a harder search from another seed moved that by a mean 0.04 eV (3%), and lowered no highest saddle by over 0.05 eV, but in two it found only a barrier 0.3 or 0.5 eV (5 or 48%) higher. Of eight with a partial or stray path, it lowered one by 1.05 eV (75% of those barriers' mean). Of 11 with no barrier, it gave a saddle in one. ", "Energies are electronic ones, extrapolated to no smearing, with no zero-point, thermal or entropy terms and no spin–orbit coupling. They hold for this slab and coverage, and the slab's size wasn't varied for this case."], "reacting_bonds": {"mechanism_searched": "One S–F bond parts. The halves were drawn towards open atoms of the surface, but are free to end anywhere, or to part further.", "site_and_mechanism": "with F drawn to Ga and S to O", "bonds_to_break": ["F124–S121"], "pairs_that_the_search_drew_together": ["Ga101–F124", "O111–S121"]}, "outcome": "No barrier was found along this path. DFT followed it downhill to the reacted state. It starts 0.33 eV below the reactants apart, with the gas's nearest atom 3.3 Å from one of the surface's. The gas can also stay whole, as the adsorbed complex, and the barrier from that is unknown. The lowest product found with no other bond of the gas parted is F (on 2 Ga) + SF₃ (on 2 O). Its adsorbed complex is an adduct with one S–F bond stretched by about a quarter, so the molecule is barely whole.", "values": [{"quantity": "barrier from the path's start to its end", "definition": "No saddle was found, in r²SCAN+rVV10. The other methods didn't test that.", "eV": {"r²SCAN+rVV10": 0.0}}, {"quantity": "reaction energy", "definition": "The energy of the path's end less that of the reactants apart. It's negative where the step releases energy. The product is the minimum in which this path ends, and may not be the lowest.", "eV": {"r²SCAN+rVV10": -2.36, "HSE06-D3(BJ)": -2.13, "rev-vdW-DF2": -1.98, "RPBE": -1.04}, "agreement": "The slab's 3 methods with dispersion agree on the sign, and span 0.38 eV, or 16% of r²SCAN+rVV10's value. RPBE, without dispersion, has the same sign as r²SCAN+rVV10.", "zero_point_term_to_add_eV": {"r²SCAN+rVV10": 0.03}}, {"quantity": "reaction energy to the lowest product found", "definition": "The energy of the same bond's splitting, to the lowest product of a separate search over sites and conformers, which a learned potential proposed and DFT relaxed. No path to that product was calculated. This case's series take this value. In it S121 is bonded to F122, F123, F125, O119 and O117; F124 is bonded to Ga103 and Ga101.", "eV": {"r²SCAN+rVV10": -2.55, "HSE06-D3(BJ)": -2.31, "rev-vdW-DF2": -2.16, "RPBE": -1.15}, "agreement": "The slab's 3 methods with dispersion agree on the sign, and span 0.39 eV, or 15% of r²SCAN+rVV10's value. RPBE, without dispersion, has the same sign as r²SCAN+rVV10."}], "states": {"about": "All of these are r²SCAN+rVV10's, unless a key names another method. An atom's number is its place in the cell, and a bonded neighbour is any atom within about 1.3 times the sum of the covalent radii, which at a saddle can be a mere contact. Energies count from the surface before the step, with any arriving gas far away. A slab's gap and edges are those of the whole thin slab at its k-points, surface states and underside included, so they aren't the material's own. Where a molecule has no bound empty level, its LUMO is a state of its box. The dipole is the whole cell's, and is positive where its positive end is on top. Bader's charges are from VASP's smooth valence density, in basins that critic2 found, and in tests lay up to 0.23 e from those of our DFT code (about 6% of Si's, and 10% of H's). ", "in_order": [{"state": "the surface before the step", "is": "a minimum", "bonded_neighbours_Å": {"Ga101": "O110 1.73, O113 1.80, O99 1.84", "O111": "Ga104 1.73, Ga85 1.86"}, "bader_charges_e": {"Ga101": 1.8, "O111": -1.21}, "gap_eV": {"r²SCAN+rVV10": 1.87, "HSE06-D3(BJ)": 3.06}, "band_edges_from_the_vacuum_eV": {"r²SCAN+rVV10": {"highest_filled": -6.44, "lowest_empty": -4.57}, "HSE06-D3(BJ)": {"highest_filled": -7.21, "lowest_empty": -4.16}}, "dipole_e_Å": -0.03}, {"state": "the arriving gas", "is": "a molecule of SF₄", "lengths_Å": {"F124–S121": 1.67}, "bonded_neighbours_Å": {"S121": "F122 1.56, F123 1.56, F124 1.67, F125 1.67", "F124": "S121 1.67"}, "bader_charges_e": {"S121": 2.6, "F124": -0.65}, "homo_lumo_gap_eV": {"r²SCAN+rVV10": 5.7, "HSE06-D3(BJ)": 7.05}}, {"state": "the adsorbed complex", "is": "a minimum off the path, the lowest that was found with the gas whole, which may lie at another site", "energy_eV": -1.31, "lengths_Å": {"F124–S121": 2.09, "F124–Ga105": 1.93, "S121–O118": 2.08}, "bonded_neighbours_Å": {"Ga105": "O119 1.82, O91 1.92, O113 1.94, O95 2.01, F124 1.93", "O118": "Ga108 1.82, Ga84 1.88, S121 2.08", "S121": "F122 1.55, F123 1.60, F125 1.62, F124 2.09, O118 2.08", "F124": "Ga105 1.93, S121 2.09"}, "bader_charges_e": {"Ga105": 1.97, "O118": -1.16, "S121": 2.5, "F124": -0.69, "sum over the atoms from the gas": -0.14}, "gap_eV": {"r²SCAN+rVV10": 1.9, "HSE06-D3(BJ)": 3.09}, "dipole_e_Å": 0.01, "other_bonds_since_the_reactants": "Ga105–F124 and O118–S121 formed"}, {"state": "the path's start", "is": "no minimum, but the point from which DFT's free relaxation began, as the potential's search placed it", "energy_eV": -0.33, "lengths_Å": {"F124–S121": 1.7, "Ga101–F124": 3.27, "O111–S121": 3.38}}, {"state": "the path's end", "is": "a minimum", "energy_eV": -2.36, "lengths_Å": {"F124–S121": 3.79, "Ga101–F124": 1.95, "O111–S121": 1.78}, "bonded_neighbours_Å": {"Ga101": "O110 1.77, O113 1.83, O99 1.88, F124 1.95", "O111": "S121 1.78, Ga104 1.84, Ga85 2.06", "S121": "F123 1.56, F125 1.58, F122 1.65, O111 1.78", "F124": "Ga103 1.93, Ga101 1.95"}, "bader_charges_e": {"Ga101": 1.92, "O111": -1.18, "S121": 2.47, "F124": -0.74, "sum over the atoms from the gas": -0.22}, "gap_eV": {"r²SCAN+rVV10": 1.89, "HSE06-D3(BJ)": 3.08}, "dipole_e_Å": -0.07, "other_bonds_since_the_reactants": "O90–Ga104 and Ga103–F124 formed"}]}, "structures": {"about": "Positions in Å of the reacting groups and the atoms that hold them, with the vacuum along +z. The minima and saddles are r²SCAN+rVV10's. The slab is periodic in its plane, so two bonded atoms may be printed a cell apart.", "the path's start": "Ga85 4.47 -1.87 12.37; O99 4.23 0.07 12.27; Ga101 4.39 1.40 13.54; Ga103 1.41 -1.47 13.44; Ga104 7.21 -1.45 13.47; O110 6.00 1.95 13.84; O111 5.58 -1.90 13.88; O113 2.84 2.28 13.79; S121 4.60 -1.32 17.07; F122 3.99 -0.95 18.45; F123 6.09 -0.93 17.31; F124 4.34 0.30 16.61; F125 4.95 -2.82 17.68", "the path's end": "Ga85 4.36 -1.91 12.22; O99 4.23 -0.01 12.26; Ga101 4.11 1.15 13.74; Ga103 1.69 -1.06 13.76; Ga104 7.38 -1.78 13.18; O110 5.76 1.77 13.95; O111 5.68 -2.05 13.81; O113 2.75 2.37 13.71; S121 5.16 -3.00 15.22; F122 4.82 -3.77 16.64; F123 4.95 -1.65 15.97; F124 2.91 0.01 14.80; F125 6.70 -3.23 15.54"}, "run_times": ["search for the step's paths with the learned potential PET-MAD and D3(BJ) (125 atoms): 2,512 s on 16 vCPUs (AMD EPYC).", "starts for a second search with the learned potential PET-MAD and D3(BJ) (125 atoms): 414 s on 8 vCPUs (AMD EPYC).", "searches for saddles and their ends with a learned potential, and not DFT (125 atoms): 132 s on one shared H100.", "single points on a second search's paths with the learned potential PET-MAD and D3(BJ) (125 atoms): 126 s on 4 vCPUs (AMD EPYC).", "r²SCAN+rVV10 relaxation in VASP, with the learned potential PET-MAD choosing the steps, 9 runs (120 to 125 atoms): 872 to 2,157 s each on 32 vCPUs (AMD EPYC, Intel Xeon).", "r²SCAN+rVV10 single point in VASP, after a rough start in RPBE, 11 runs (120 to 125 atoms): 471 to 957 s each on 32 vCPUs (AMD EPYC, Intel Xeon).", "r²SCAN+rVV10 relaxation of a molecule in VASP, with the learned potential PET-MAD choosing the steps (5 atoms): 310 s on 8 vCPUs (AMD EPYC).", "r²SCAN+rVV10 single point of a molecule in VASP, after a rough start in RPBE (5 atoms): 101 s on 8 vCPUs (AMD EPYC).", "r²SCAN+rVV10 search for saddles and their ends in VASP, with the learned potential PET-MAD choosing the steps (125 atoms): 7,818 s on 32 vCPUs (AMD EPYC).", "rev-vdW-DF2 single point in VASP, after a rough start in RPBE, 4 runs (120 to 125 atoms): 541 to 780 s each on 16 vCPUs (AMD EPYC, Intel Xeon).", "RPBE single point in VASP, after a rough start in RPBE, 4 runs (120 to 125 atoms): 451 to 666 s each on 16 vCPUs (AMD EPYC).", "HSE06-D3(BJ) single point in VASP, after a rough start in RPBE, 4 runs (120 to 125 atoms): 978 to 2,257 s each on 32 vCPUs (AMD EPYC, Intel Xeon).", "rev-vdW-DF2 single point of a molecule in VASP, after a rough start in RPBE (5 atoms): 42 s on 8 vCPUs (AMD EPYC).", "RPBE single point of a molecule in VASP, after a rough start in RPBE (5 atoms): 24 s on 8 vCPUs (AMD EPYC).", "HSE06-D3(BJ) single point of a molecule in VASP, after a rough start in RPBE (5 atoms): 31 s on 8 vCPUs (AMD EPYC).", "r²SCAN+rVV10 force constants by finite differences in VASP, 3 runs (120 to 125 atoms): 6,735 to 25,162 s each on 32 vCPUs (AMD EPYC, Intel Xeon).", "r²SCAN+rVV10 force constants by finite differences in VASP (5 atoms): 965 s on 8 vCPUs (Intel Xeon)."]}